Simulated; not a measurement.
{"material": "amorphous Y₀.₇P₀.₃O₁.₁N₀.₄₇ on Si", "family": "amorphous insulators on silicon, germanium and other cubic channels", "design": {"channel": "Si", "host": "Y", "guest": "P", "share": 0.3, "nitrogen": 0.3}, "what": "one periodic stack of amorphous Y₀.₇P₀.₃O₁.₁N₀.₄₇ and Si(001), with two interfaces", "formula": "Y32N26O60P14Si88", "method": "A stack is periodic, with two abrupt interfaces on Si(001), and has no native oxide, interlayer, hydrogen or fixed charge. The insulator has just enough extra anions to take the electrons of the faces' cut bonds. The insulator was melted and quenched between the faces by the learned potential PET-MAD, with every mass set to 25 u, under restraints that keep the channel whole, its back bonds free of anions, the anions apart and the film unpolarised. Then r²SCAN relaxed it for up to about eight steps at one k-point, with the channel's inner planes held, and lined up the two sides by the potentials at their atoms. The insulator's edges are medians over 6 cells of the glass alone, which PET-MAD quenched and r²SCAN relaxed. They are from PBE0 with 1/ε∞ of exact exchange, in one snapshot of PET-MAD's zero-point and 300 K vibrations. The channel's edges are HSE06's at r²SCAN's lattice, with the valence edge raised as spin–orbit coupling raises r²SCAN's. The code is our DFT code, but for the channel's lattice and spin–orbit shift and the glass's ε∞, which are VASP's.", "check_against_measurements": {"summary": "This method failed its check, against internal photoemission from one group on 12 channels and photoemission from seven groups on silicon. Between channels, a change in the insulator's conduction edge over the channel's valence edge was 0.68 eV off (root mean square), where 0.5 was allowed and predicting no change gives 0.70. A change of insulator was 0.69 eV off for electrons, against 0.64, and 0.87 for holes, against 0.92. Without silica, both were about twice as far off as predicting no change. Against internal photoemission, the conduction edges of insulators other than silica lay 0.5 eV too low on silicon, on average, and 0.5 eV too high on germanium. Barriers for holes were 0.7 eV too high on average, and Al₂O₃'s and HfO₂'s on silicon 0.9 to 2.3 eV too high. Nine of the alloy channels weren't compared, SiGe among them. The channel's gap, which the barrier for electrons subtracts, is unchecked, as are the density, the permittivity and the bonds.", "properties": {}}, "caveats": ["The potential feels no long-range field, and it sets where the ions near the interface end up, and so the interface's dipole. Melting eight pairs again in r²SCAN moved their mean barriers by up to 0.7 eV, and the standard errors leave that out.", "A stack has a gap if r²SCAN gives it over 0.3 eV at its one k-point. The others are averaged in, and the mean is unsound if they are the majority.", "By our own rule, a cell is partly crystallised if its cations' strongest Bragg peak is over half a perfect crystal's. Glassy ones have 0.15 to 0.4 of it, and some lie between.", "The hybrid's gaps of these glasses can miss those of real films by about 2 eV either way. Silica's is 9.9 eV against a measured 8.9 (Afanas'ev and Stesmans, 2000)."], "against_photoemission": "This very pair wasn't compared. In the check's Y₂O₃ on Si, the insulator's conduction edge over the channel's valence edge is 0.13 eV below the median of 2 series of measurements (whose values span 0.4 eV), and the barrier for holes is 0.14 eV below the median of 2 series of measurements (whose values span 0.8 eV). Nitrogen moves the valence edge, and this design may miss by another amount.", "this_stack": {"electron_barrier_ev": null, "hole_barrier_ev": null, "r2scan_gap_at_one_k_point_ev": 0.184}, "mean_of_all_stacks": {"electron_barrier_ev": null, "hole_barrier_ev": null, "percent_with_a_gap": 30.0}, "partly_crystallised": false, "strongest_bragg_peak_of_the_cations": 0.246, "mean_atom_of_the_channel_faces": {"bonds_to_insulator_anions": 2.0, "bonds_to_insulator_cations": 0.0, "bonds_along_the_face": 0.0, "share_with_under_four_bonds": 0.0}, "largest_force_left_ev_angstrom": 0.403, "quench_ps": 13.8, "structure_from_learned_potential": {"lattice_angstrom": [[10.88, 0.0, 0.0], [0.0, 10.88, 0.0], [0.0, 0.0, 31.843]], "sites_fractional": [["Si", 0.9782, 0.973, 0.425], ["Si", 0.2686, 0.2784, 0.4304], ["Si", 0.9799, 0.4737, 0.4312], ["Si", 0.2555, 0.7706, 0.4215], ["Si", 0.4653, 0.9766, 0.4296], ["Si", 0.7677, 0.2811, 0.4253], ["Si", 0.4739, 0.4962, 0.4277], ["Si", 0.7763, 0.7556, 0.4307], ["Si", 0.1218, 0.3734, 0.3861], ["Si", 0.3709, 0.1273, 0.3866], ["Si", 0.1166, 0.8757, 0.3789], ["Si", 0.3699, 0.6284, 0.3822], ["Si", 0.6236, 0.3881, 0.3846], ["Si", 0.87, 0.1252, 0.3859], ["Si", 0.6211, 0.8679, 0.3903], ["Si", 0.8792, 0.6194, 0.3847], ["Si", 0.9996, 0.2466, 0.3428], ["Si", 0.2498, 0.004, 0.3413], ["Si", 0.9966, 0.7438, 0.3399], ["Si", 0.2447, 0.4984, 0.3418], ["Si", 0.5009, 0.2515, 0.3434], ["Si", 0.7438, 0.9972, 0.3442], ["Si", 0.5022, 0.7509, 0.3423], ["Si", 0.7505, 0.5036, 0.3412], ["Si", 0.125, 0.125, 0.2989], ["Si", 0.375, 0.375, 0.2989], ["Si", 0.125, 0.625, 0.2989], ["Si", 0.375, 0.875, 0.2989], ["Si", 0.625, 0.125, 0.2989], ["Si", 0.875, 0.375, 0.2989], ["Si", 0.625, 0.625, 0.2989], ["Si", 0.875, 0.875, 0.2989], ["Si", 0.0, 0.0, 0.2562], ["Si", 0.25, 0.25, 0.2562], ["Si", 0.0, 0.5, 0.2562], ["Si", 0.25, 0.75, 0.2562], ["Si", 0.5, 0.0, 0.2562], ["Si", 0.75, 0.25, 0.2562], ["Si", 0.5, 0.5, 0.2562], ["Si", 0.75, 0.75, 0.2562], ["Si", 0.125, 0.375, 0.2135], ["Si", 0.375, 0.125, 0.2135], ["Si", 0.125, 0.875, 0.2135], ["Si", 0.375, 0.625, 0.2135], ["Si", 0.625, 0.375, 0.2135], ["Si", 0.875, 0.125, 0.2135], ["Si", 0.625, 0.875, 0.2135], ["Si", 0.875, 0.625, 0.2135], ["Si", 0.0, 0.25, 0.1708], ["Si", 0.25, 0.0, 0.1708], ["Si", 0.0, 0.75, 0.1708], ["Si", 0.25, 0.5, 0.1708], ["Si", 0.5, 0.25, 0.1708], ["Si", 0.75, 0.0, 0.1708], ["Si", 0.5, 0.75, 0.1708], ["Si", 0.75, 0.5, 0.1708], ["Si", 0.125, 0.125, 0.1281], ["Si", 0.375, 0.375, 0.1281], ["Si", 0.125, 0.625, 0.1281], ["Si", 0.375, 0.875, 0.1281], ["Si", 0.625, 0.125, 0.1281], ["Si", 0.875, 0.375, 0.1281], ["Si", 0.625, 0.625, 0.1281], ["Si", 0.875, 0.875, 0.1281], ["Si", 0.0016, 0.0038, 0.0855], ["Si", 0.2521, 0.252, 0.0827], ["Si", 0.0032, 0.4973, 0.0864], ["Si", 0.2485, 0.7553, 0.0872], ["Si", 0.5086, 0.9953, 0.0831], ["Si", 0.7507, 0.2453, 0.0831], ["Si", 0.4972, 0.502, 0.0845], ["Si", 0.7448, 0.7519, 0.0841], ["Si", 0.1341, 0.3914, 0.0396], ["Si", 0.3789, 0.1186, 0.0424], ["Si", 0.1322, 0.884, 0.0442], ["Si", 0.3732, 0.6394, 0.0435], ["Si", 0.6207, 0.3731, 0.0416], ["Si", 0.8814, 0.1203, 0.0388], ["Si", 0.6383, 0.8781, 0.0345], ["Si", 0.8733, 0.6204, 0.0465], ["Si", 0.9892, 0.2781, 0.001], ["Si", 0.2727, 0.9836, 0.9959], ["Si", 0.0051, 0.7468, 0.0091], ["Si", 0.2151, 0.5695, 0.9962], ["Si", 0.5063, 0.2307, 0.9973], ["Si", 0.814, 0.9575, 0.9909], ["Si", 0.4773, 0.7756, 0.9965], ["Si", 0.7741, 0.4778, 0.0015], ["O", 0.7519, 0.1314, 0.6971], ["P", 0.3899, 0.7775, 0.8311], ["Y", 0.7877, 0.652, 0.6172], ["O", 0.9533, 0.3345, 0.7142], ["O", 0.7085, 0.5144, 0.9571], ["O", 0.5996, 0.6359, 0.5975], ["O", 0.0611, 0.008, 0.4643], ["Y", 0.1675, 0.9325, 0.842], ["O", 0.0416, 0.5383, 0.4722], ["N", 0.8012, 0.0267, 0.9428], ["O", 0.1822, 0.2977, 0.5607], ["O", 0.9378, 0.5673, 0.8935], ["O", 0.2215, 0.3657, 0.8885], ["N", 0.2666, 0.43, 0.7257], ["N", 0.2841, 0.1552, 0.6387], ["N", 0.2466, 0.9249, 0.6128], ["Y", 0.7634, 0.4222, 0.8965], ["Y", 0.8193, 0.2812, 0.6581], ["O", 0.9556, 0.9562, 0.8696], ["P", 0.6874, 0.1179, 0.9338], ["O", 0.839, 0.5242, 0.5542], ["Y", 0.6549, 0.763, 0.7352], ["Y", 0.8111, 0.3458, 0.5192], ["O", 0.139, 0.7978, 0.89], ["O", 0.5293, 0.7549, 0.8178], ["N", 0.9012, 0.506, 0.6491], ["O", 0.3872, 0.2249, 0.5418], ["P", 0.3962, 0.4107, 0.7528], ["O", 0.3593, 0.6509, 0.8541], ["P", 0.9321, 0.8055, 0.7524], ["N", 0.9469, 0.8294, 0.6266], ["O", 0.3464, 0.8832, 0.4402], ["N", 0.5067, 0.3634, 0.7248], ["O", 0.8532, 0.2434, 0.7798], ["Y", 0.9562, 0.1429, 0.9042], ["P", 0.8355, 0.1315, 0.5764], ["O", 0.4237, 0.5435, 0.7709], ["O", 0.091, 0.5814, 0.5549], ["Y", 0.9626, 0.76, 0.9161], ["O", 0.8782, 0.8665, 0.4398], ["O", 0.3764, 0.4924, 0.5567], ["N", 0.3004, 0.7745, 0.5454], ["Y", 0.5557, 0.9824, 0.8446], ["N", 0.6275, 0.1665, 0.975], ["O", 0.7498, 0.1164, 0.615], ["N", 0.0917, 0.6525, 0.9752], ["Y", 0.7341, 0.0838, 0.7599], ["N", 0.4137, 0.4868, 0.6581], ["O", 0.0351, 0.8319, 0.5453], ["Y", 0.8944, 0.5859, 0.8225], ["N", 0.84, 0.9009, 0.7306], ["O", 0.8289, 0.7718, 0.8577], ["O", 0.0062, 0.1549, 0.6571], ["N", 0.3833, 0.3351, 0.7973], ["Y", 0.5216, 0.5267, 0.8346], ["O", 0.7591, 0.683, 0.4744], ["P", 0.9648, 0.313, 0.7632], ["O", 0.2082, 0.0865, 0.5361], ["O", 0.7541, 0.2204, 0.9058], ["Y", 0.4955, 0.4877, 0.9544], ["O", 0.3463, 0.1087, 0.7754], ["Y", 0.7994, 0.9623, 0.6632], ["Y", 0.9978, 0.5405, 0.707], ["P", 0.8756, 0.8903, 0.8362], ["O", 0.2245, 0.0561, 0.9544], ["O", 0.5008, 0.0284, 0.4748], ["O", 0.0804, 0.2242, 0.7659], ["Y", 0.3576, 0.3444, 0.6025], ["O", 0.6206, 0.3654, 0.6535], ["O", 0.8199, 0.7944, 0.5616], ["Y", 0.1311, 0.3057, 0.8326], ["O", 0.5839, 0.9399, 0.7572], ["O", 0.7564, 0.1365, 0.5363], ["N", 0.9991, 0.4417, 0.7844], ["N", 0.8722, 0.3744, 0.4492], ["Y", 0.3004, 0.1941, 0.9129], ["O", 0.436, 0.9724, 0.6642], ["P", 0.5425, 0.4416, 0.6838], ["Y", 0.1868, 0.9089, 0.5032], ["Y", 0.151, 0.2246, 0.6946], ["O", 0.2228, 0.9831, 0.6908], ["O", 0.3989, 0.1572, 0.8506], ["N", 0.9113, 0.8384, 0.9794], ["Y", 0.0977, 0.1288, 0.597], ["O", 0.484, 0.5616, 0.473], ["O", 0.2851, 0.5403, 0.9506], ["P", 0.2516, 0.2194, 0.5254], ["O", 0.6766, 0.7957, 0.6664], ["P", 0.4239, 0.1929, 0.8043], ["O", 0.0525, 0.2501, 0.9547], ["O", 0.3804, 0.3796, 0.4334], ["P", 0.2673, 0.4863, 0.6754], ["N", 0.9744, 0.8534, 0.8001], ["O", 0.5012, 0.6913, 0.9539], ["O", 0.1404, 0.1255, 0.8653], ["Y", 0.3125, 0.7532, 0.9207], ["O", 0.1942, 0.7297, 0.4661], ["N", 0.363, 0.8676, 0.9785], ["Y", 0.2411, 0.5758, 0.5141], ["O", 0.9683, 0.3289, 0.876], ["N", 0.9294, 0.0171, 0.5744], ["O", 0.609, 0.5658, 0.6939], ["P", 0.933, 0.8688, 0.5779], ["P", 0.3296, 0.8125, 0.591], ["O", 0.7656, 0.9718, 0.8237], ["O", 0.6876, 0.2314, 0.4643], ["Y", 0.3985, 0.943, 0.7369], ["Y", 0.1169, 0.8079, 0.6645], ["O", 0.5933, 0.0571, 0.9036], ["Y", 0.4962, 0.702, 0.6503], ["O", 0.8876, 0.3858, 0.9833], ["N", 0.3812, 0.8844, 0.8662], ["N", 0.0493, 0.7492, 0.7285], ["Y", 0.5682, 0.1751, 0.5125], ["O", 0.4128, 0.296, 0.9624], ["O", 0.6218, 0.3629, 0.5359], ["N", 0.914, 0.2575, 0.58], ["O", 0.8434, 0.6833, 0.7606], ["N", 0.2256, 0.2613, 0.4803], ["Y", 0.56, 0.5469, 0.5373], ["Y", 0.0232, 0.4452, 0.5962], ["Y", 0.0774, 0.446, 0.9253], ["O", 0.5622, 0.1601, 0.7992], ["N", 0.2987, 0.8165, 0.793], ["O", 0.7228, 0.5086, 0.8346], ["O", 0.4329, 0.7538, 0.7163], ["N", 0.2069, 0.6219, 0.6779], ["Y", 0.2731, 0.6627, 0.7463], ["P", 0.3084, 0.0165, 0.6502], ["O", 0.5536, 0.4428, 0.8935], ["Y", 0.9293, 0.6592, 0.5153], ["N", 0.1854, 0.3949, 0.6472]]}, "structure_after_r2scan": {"lattice_angstrom": [[10.88, 0.0, 0.0], [0.0, 10.88, 0.0], [0.0, 0.0, 31.843]], "sites_fractional": [["Si", 0.982, 0.9711, 0.4272], ["Si", 0.2704, 0.2807, 0.4323], ["Si", 0.9826, 0.4736, 0.4317], ["Si", 0.2572, 0.771, 0.4228], ["Si", 0.4672, 0.9782, 0.4314], ["Si", 0.773, 0.2774, 0.4257], ["Si", 0.4748, 0.4985, 0.4287], ["Si", 0.7811, 0.7531, 0.4346], ["Si", 0.1241, 0.3728, 0.3858], ["Si", 0.3717, 0.1283, 0.3874], ["Si", 0.1186, 0.8757, 0.3797], ["Si", 0.3705, 0.629, 0.3824], ["Si", 0.6247, 0.387, 0.386], ["Si", 0.8748, 0.1221, 0.3861], ["Si", 0.6243, 0.8678, 0.3917], ["Si", 0.8798, 0.62, 0.3853], ["Si", 0.0002, 0.2463, 0.3431], ["Si", 0.2505, 0.0045, 0.3421], ["Si", 0.9974, 0.7446, 0.3408], ["Si", 0.246, 0.4989, 0.3421], ["Si", 0.5012, 0.2524, 0.3443], ["Si", 0.7456, 0.9964, 0.3448], ["Si", 0.5037, 0.7522, 0.3431], ["Si", 0.7507, 0.503, 0.3422], ["Si", 0.125, 0.125, 0.2989], ["Si", 0.375, 0.375, 0.2989], ["Si", 0.125, 0.625, 0.2989], ["Si", 0.375, 0.875, 0.2989], ["Si", 0.625, 0.125, 0.2989], ["Si", 0.875, 0.375, 0.2989], ["Si", 0.625, 0.625, 0.2989], ["Si", 0.875, 0.875, 0.2989], ["Si", 0.0, 0.0, 0.2562], ["Si", 0.25, 0.25, 0.2562], ["Si", 0.0, 0.5, 0.2562], ["Si", 0.25, 0.75, 0.2562], ["Si", 0.5, 0.0, 0.2562], ["Si", 0.75, 0.25, 0.2562], ["Si", 0.5, 0.5, 0.2562], ["Si", 0.75, 0.75, 0.2562], ["Si", 0.125, 0.375, 0.2135], ["Si", 0.375, 0.125, 0.2135], ["Si", 0.125, 0.875, 0.2135], ["Si", 0.375, 0.625, 0.2135], ["Si", 0.625, 0.375, 0.2135], ["Si", 0.875, 0.125, 0.2135], ["Si", 0.625, 0.875, 0.2135], ["Si", 0.875, 0.625, 0.2135], ["Si", 0.0, 0.25, 0.1708], ["Si", 0.25, 0.0, 0.1708], ["Si", 0.0, 0.75, 0.1708], ["Si", 0.25, 0.5, 0.1708], ["Si", 0.5, 0.25, 0.1708], ["Si", 0.75, 0.0, 0.1708], ["Si", 0.5, 0.75, 0.1708], ["Si", 0.75, 0.5, 0.1708], ["Si", 0.125, 0.125, 0.1281], ["Si", 0.375, 0.375, 0.1281], ["Si", 0.125, 0.625, 0.1281], ["Si", 0.375, 0.875, 0.1281], ["Si", 0.625, 0.125, 0.1281], ["Si", 0.875, 0.375, 0.1281], ["Si", 0.625, 0.625, 0.1281], ["Si", 0.875, 0.875, 0.1281], ["Si", 0.9982, 0.0053, 0.0847], ["Si", 0.2521, 0.251, 0.083], ["Si", 0.0033, 0.4976, 0.0863], ["Si", 0.2456, 0.7576, 0.087], ["Si", 0.5089, 0.9933, 0.0838], ["Si", 0.7497, 0.2436, 0.0835], ["Si", 0.4951, 0.5038, 0.0859], ["Si", 0.7457, 0.7501, 0.0851], ["Si", 0.1312, 0.3874, 0.0392], ["Si", 0.3782, 0.1148, 0.0432], ["Si", 0.13, 0.8869, 0.0432], ["Si", 0.368, 0.6345, 0.0446], ["Si", 0.6189, 0.3767, 0.0443], ["Si", 0.8681, 0.112, 0.0367], ["Si", 0.635, 0.8702, 0.0355], ["Si", 0.8737, 0.6221, 0.0466], ["Si", 0.9803, 0.2714, 0.0043], ["Si", 0.2768, 0.9799, 0.9955], ["Si", 0.0011, 0.7512, 0.0087], ["Si", 0.213, 0.5667, 0.9963], ["Si", 0.5091, 0.2332, 0.0022], ["Si", 0.7954, 0.9437, 0.9867], ["Si", 0.4747, 0.7666, 0.999], ["Si", 0.7728, 0.477, 0.0036], ["O", 0.7941, 0.1312, 0.7012], ["P", 0.4207, 0.7935, 0.83], ["Y", 0.8051, 0.6445, 0.6205], ["O", 0.9737, 0.3331, 0.7172], ["O", 0.7094, 0.5128, 0.9589], ["O", 0.6199, 0.6381, 0.5957], ["O", 0.0654, 0.0068, 0.4664], ["Y", 0.1779, 0.9153, 0.8434], ["O", 0.0462, 0.5363, 0.472], ["N", 0.7492, 0.9983, 0.9374], ["O", 0.2018, 0.2944, 0.5638], ["O", 0.9522, 0.5445, 0.8953], ["O", 0.2371, 0.3388, 0.8917], ["N", 0.3138, 0.43, 0.7265], ["N", 0.3198, 0.1451, 0.6383], ["N", 0.2625, 0.9189, 0.6118], ["Y", 0.7768, 0.411, 0.9019], ["Y", 0.8552, 0.2759, 0.6601], ["O", 0.9623, 0.9254, 0.8762], ["P", 0.6697, 0.1246, 0.9365], ["O", 0.8638, 0.5178, 0.5559], ["Y", 0.6809, 0.7526, 0.7339], ["Y", 0.8303, 0.3426, 0.5207], ["O", 0.1572, 0.7718, 0.8885], ["O", 0.5574, 0.8057, 0.8139], ["N", 0.9361, 0.507, 0.6509], ["O", 0.4032, 0.2319, 0.5391], ["P", 0.449, 0.4125, 0.7505], ["O", 0.4102, 0.6587, 0.8497], ["P", 0.9592, 0.7914, 0.7554], ["N", 0.9698, 0.8395, 0.6299], ["O", 0.3502, 0.8824, 0.4407], ["N", 0.5553, 0.3676, 0.7204], ["O", 0.8888, 0.2269, 0.7831], ["Y", 0.9598, 0.1215, 0.908], ["P", 0.8577, 0.1286, 0.5787], ["O", 0.4746, 0.5447, 0.7696], ["O", 0.1143, 0.5762, 0.5541], ["Y", 0.9805, 0.7362, 0.9176], ["O", 0.8821, 0.8648, 0.4421], ["O", 0.3999, 0.4953, 0.5568], ["N", 0.3209, 0.7729, 0.5433], ["Y", 0.594, 0.9708, 0.8595], ["N", 0.6388, 0.1797, 0.9803], ["O", 0.7797, 0.1076, 0.6189], ["N", 0.093, 0.6542, 0.9771], ["Y", 0.7637, 0.0712, 0.7619], ["N", 0.4464, 0.4885, 0.6561], ["O", 0.0562, 0.8265, 0.5487], ["Y", 0.9109, 0.5616, 0.8244], ["N", 0.8701, 0.8879, 0.7334], ["O", 0.8387, 0.7467, 0.8565], ["O", 0.0478, 0.1623, 0.6597], ["N", 0.4486, 0.3341, 0.7943], ["Y", 0.54, 0.4972, 0.8366], ["O", 0.7666, 0.68, 0.4783], ["P", 0.9945, 0.3027, 0.7647], ["O", 0.229, 0.0865, 0.5362], ["O", 0.7575, 0.2087, 0.9086], ["Y", 0.4982, 0.4784, 0.9559], ["O", 0.3782, 0.1353, 0.7566], ["Y", 0.8132, 0.9561, 0.6677], ["Y", 0.0318, 0.5325, 0.7092], ["P", 0.8916, 0.8676, 0.8389], ["O", 0.2363, 0.0542, 0.9533], ["O", 0.5, 0.0303, 0.4768], ["O", 0.1122, 0.2164, 0.7648], ["Y", 0.3832, 0.3469, 0.6016], ["O", 0.6549, 0.3662, 0.6473], ["O", 0.8424, 0.7895, 0.5658], ["Y", 0.1428, 0.2713, 0.8372], ["O", 0.6258, 0.9444, 0.7373], ["O", 0.7685, 0.1399, 0.5413], ["N", 0.0286, 0.4278, 0.7883], ["N", 0.8757, 0.3735, 0.4482], ["Y", 0.3385, 0.1733, 0.9125], ["O", 0.4606, 0.9471, 0.6593], ["P", 0.5802, 0.4434, 0.6781], ["Y", 0.196, 0.91, 0.5046], ["Y", 0.2, 0.2183, 0.6969], ["O", 0.2556, 0.9737, 0.6905], ["O", 0.3461, 0.163, 0.8353], ["N", 0.9076, 0.8376, 0.9757], ["Y", 0.122, 0.1223, 0.5992], ["O", 0.4816, 0.5666, 0.4737], ["O", 0.2848, 0.5329, 0.9512], ["P", 0.2652, 0.2213, 0.526], ["O", 0.7025, 0.7878, 0.6652], ["P", 0.433, 0.1853, 0.798], ["O", 0.0401, 0.2323, 0.9588], ["O", 0.3819, 0.3816, 0.4346], ["P", 0.3035, 0.4854, 0.6763], ["N", 0.9961, 0.8394, 0.8039], ["O", 0.5047, 0.6823, 0.9566], ["O", 0.1317, 0.0973, 0.8688], ["Y", 0.3322, 0.7464, 0.9201], ["O", 0.1968, 0.7298, 0.4674], ["N", 0.3652, 0.8611, 0.9791], ["Y", 0.2671, 0.5781, 0.5136], ["O", 0.9794, 0.3052, 0.8803], ["N", 0.9517, 0.0159, 0.5722], ["O", 0.6485, 0.5676, 0.6866], ["P", 0.9538, 0.8687, 0.5805], ["P", 0.3471, 0.8094, 0.589], ["O", 0.7869, 0.9563, 0.8258], ["O", 0.7022, 0.2156, 0.4645], ["Y", 0.4339, 0.9408, 0.7361], ["Y", 0.1381, 0.8038, 0.6676], ["O", 0.5488, 0.1077, 0.9081], ["Y", 0.5164, 0.7079, 0.6485], ["O", 0.8828, 0.3814, 0.9857], ["N", 0.4027, 0.8881, 0.8691], ["N", 0.08, 0.7389, 0.7324], ["Y", 0.5846, 0.1727, 0.5135], ["O", 0.4163, 0.2894, 0.9652], ["O", 0.64, 0.3666, 0.5323], ["N", 0.9355, 0.2544, 0.5831], ["O", 0.8719, 0.6684, 0.762], ["N", 0.2246, 0.2677, 0.4823], ["Y", 0.5832, 0.5529, 0.5353], ["Y", 0.0487, 0.4418, 0.5965], ["Y", 0.0917, 0.4178, 0.9278], ["O", 0.5568, 0.1145, 0.8069], ["N", 0.3232, 0.8236, 0.7931], ["O", 0.7383, 0.487, 0.8384], ["O", 0.4666, 0.7481, 0.7178], ["N", 0.2425, 0.6207, 0.6799], ["Y", 0.3087, 0.6596, 0.7486], ["P", 0.3349, 0.0045, 0.6484], ["O", 0.5631, 0.423, 0.8968], ["Y", 0.9499, 0.6574, 0.5178], ["N", 0.2201, 0.3923, 0.6495]]}, "definitions": "The barrier for holes is the channel's valence edge less the insulator's, and that for electrons is the insulator's conduction edge less the channel's. By our own rule, the glass's valence edge passes over one filled level for every 20 anions, which in oxides usually puts it 0.2 to 0.7 eV under the highest, and with nitrogen can put it further. Its conduction edge passes over up to as many empty levels that are spread over fewer than ten atoms.", "notes_on_the_results": {"why_null": "Most of this design's stacks have no gap, so charge can cross their interfaces and pin the line-up. The mean barriers are left null, as are those of each stack with no gap."}, "run_times": ["r²SCAN and HSE06 on the channel's crystal in our DFT code (8 atoms): 26 s on 16 vCPUs (Intel Xeon).", "melt, quench and vibrations of the glass with PET-MAD, 6 runs (103 atoms): 1,286 to 2,387 s each on 4 vCPUs (AMD EPYC, Intel Xeon).", "r²SCAN relaxation of the glass in our DFT code, 6 runs (103 atoms): 112 to 342 s each on 16 vCPUs (AMD EPYC, Intel Xeon).", "levels of the glass in our DFT code, once with HSE06 and twice with dielectric-dependent PBE0, 6 runs (103 atoms): 266 to 451 s each on 16 vCPUs (AMD EPYC, Intel Xeon).", "melt and quench of the insulator on the channel with PET-MAD, 10 runs (220 atoms): 502 to 1,107 s each on 16 vCPUs (AMD EPYC, Intel Xeon).", "r²SCAN relaxation of the stack in our DFT code, 10 runs (220 atoms): 99 to 355 s each on 16 vCPUs (AMD EPYC, Intel Xeon)."]}